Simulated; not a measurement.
{"formula": "La2Ni3IrGe4", "space_group": "P4mm", "property": "Mössbauer parameters", "of": {"nucleus": "193Ir"}, "method": {"name": "r²SCAN", "program": "dft", "known_error": "These runs use's own PAW data, which differ from the ground state's."}, "notes": ["Spin–orbit coupling is left out, which can move the gradients at and beside Ir. In our tests it moved some heavy elements' by next to nothing, and Bi's in Bi₂Se₃ by over half."], "values": {"sites": {"Ir": {"isomer_shift_mm_per_s": 0.57, "quadrupole_splitting_mm_per_s": -0.8, "Vzz_1e21_V_per_m2": -5.2, "asymmetry": 0, "Vzz_axis": "along c (towards a neighbouring Ge)"}}}, "structure": {"cell": {"a": 4.259, "c": 9.709}, "sites": [["La", "1a", 0, 0, 0], ["La", "1b", 0.5, 0.5, 0.4952], ["Ni", "1a", 0, 0, 0.6191], ["Ni", "2c", 0.5, 0, 0.2495], ["Ir", "1b", 0.5, 0.5, 0.8738], ["Ge", "1a", 0, 0, 0.3684], ["Ge", "1b", 0.5, 0.5, 0.1312], ["Ge", "2c", 0.5, 0, 0.7374]], "relaxed_in": "r²SCAN", "starting_structure": "a calculated one, made by putting other elements into a structure from the Materials Project or the Crystallography Open Database and relaxing it with the learned potential PET-OMat"}, "ground_state": {"method": "r²SCAN", "program": "dft", "energy_above_hull_meV_per_atom": 37, "magnetic_order": "none"}, "notes_on_the_results": {"notes": ["The parameters are for atoms at rest. Velocities are for the γ ray of 73 keV. The splitting has the sign of eQVzz, for the ground level's tabulated quadrupole moment Q of +751 mb (Stone, IAEA, INDC(NDS)-0833, 2021).", "By Löwdin's projections in the DFT code, Ir's d orbitals hold 8.10 electrons, and dxy + dx²−y² − (dxz + dyz)/2 − dz² is −0.03, with z along the axis of Vzz. These counts move charge from anions to cations, so they compare only between sites with like neighbours, and to about 0.03 electron. A positive imbalance makes Vzz more positive, but uneven p orbitals, which aren't counted, often outweigh it.", "The isomer shift is against Ir metal, from the density at the nucleus by a straight line that is fitted to the measured shifts of 7 sites. So few sites make the known error itself unsure, and five of them are complex ions, which we calculated in salts of our own choice."]}, "run_times": {"this_property": ["r²SCAN single point with electric field gradients (10 atoms, 2,250 k-points): 1.9 min on 4 vCPUs (Intel Xeon).", "r²SCAN single point with electric field gradients on a coarser k-mesh as a check (10 atoms, 1,152 k-points): 90 s on 4 vCPUs (Intel Xeon).", "r²SCAN single point (10 atoms, 486 k-points): 63 s on 4 vCPUs (AMD EPYC).", "Together these used 18 vCPU-minutes."]}}